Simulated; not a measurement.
{"material": "amorphous SiO₂/largely crystalline HfO₂ with an oxide layer of 50% Lu and 50% Tl", "family": "dipole layers between amorphous silica and largely crystalline hafnia", "design": {"dopant": "Tl", "codopant": "Lu", "share": 50}, "added_cations_1e14_per_cm2": {"Lu": 3.63, "Tl": 3.63}, "method": "Learned potentials made this structure. NEP89 quenched the two films, and PET-MAD relaxed them, and then, with every mass set to 25 u, melted the middle of the stack at 5000 K, held it at 3200 K for 4.5 ps, cooled it to 1400 K in 9 ps and then to 100 K, and relaxed it. r²SCAN at 500 eV (PAW, Γ point, dipole correction) then relaxed it for up to 12 steps, towards 0.12 eV/Å. Atoms tagged 0 stayed where the potentials put them, and those tagged 2 moved as one body. The undoped stacks' and crystalline oxides' values were calculated beforehand in the DFT code, with the same PAW files. A threshold shift is the vacuum step of a blank, which is the same stack with a layer of HfO₂, less this stack's.", "check_against_measurements": "This method missed its check: for six elements, differences between mean shifts were 0.32 V off, where 0.25 was allowed and predicting no change gives 0.44. That supports a large change's direction, and not its size. The other quantities are unchecked. No measured shift was compared for Lu. No measured shift was compared for Tl.", "limits": "There is no silicon channel, gate metal or fixed charge, and the layer was put at the interface by hand. The potentials have no explicit long-range electrostatics. PET-MAD's energies favour large dipoles more than r²SCAN's do, so it probably exaggerates differences between layers. The slab's free faces can set its gap. The melt's height is fixed by an assumed volume for each oxide, which the added thickness mostly repeats.", "note": "This is one small glass. Its step scatters from glass to glass by 0.6 to 1.2 V, depending on the layer, so only the mean of many is a prediction. A state's shares are as the DFT code divides it among the atoms, and another division would give other shares.", "zero_of_the_shifts": "The blank only adds HfO₂ to HfO₂, which should shift nothing, yet its vacuum step lies 0.26 ± 0.05 V from that of the stack with no layer, for an unknown cause. So the zero of these shifts is unsure by about that much, and those from the blank were mostly more negative than the measured ones.", "threshold_shift_of_all_cells_V": {"mean": -0.734, "standard_error": 0.084, "cells": 125, "mean_from_the_stack_with_no_layer": -0.454}, "r2SCAN": {"vacuum_step_hafnia_less_silica_eV": -1.75, "slab_gap_eV": 3.278, "highest_filled_state_shares": {"O": 0.6, "Si": 0.0, "Hf": 0.02, "Lu": 0.09, "Tl": 0.29}, "lowest_empty_state_shares": {"O": 0.43, "Si": 0.0, "Hf": 0.57, "Lu": 0.0, "Tl": 0.0}, "threshold_shift_V": 0.774, "largest_force_left_eV_per_angstrom": 1.538, "dopants": {"Lu": {"effective_coordination_number": 5.19, "oxygen_bond_angstrom": 2.2, "share_of_its_oxygens_on_Si": 0.4, "share_of_its_oxygens_on_Hf": 0.65}, "Tl": {"effective_coordination_number": 3.23, "oxygen_bond_angstrom": 2.595, "share_of_its_oxygens_on_Si": 0.69, "share_of_its_oxygens_on_Hf": 0.38}}, "Si_O_Si_bridges": 43, "oxygens_on_one_Si": 10, "O_O_bonds": 0}, "structure_from_the_learned_potentials": {"cell_angstrom": [10.5, 10.5, 29.0], "elements": "O O O O O O Si O Si Si Si O O O O O Si Si Si O O O O O O Si Si Si O O O Si O O O O Si O O O O Si O O O O Si Si O O Si Si O O Si O O O O O Si Si Si Si O O O Si O O O Si O O Hf O O Hf O Hf O O O Hf O Hf O O O O Hf O Hf Hf Hf Hf O O O O O O Hf O O O Hf O Hf O O O O Hf O O Hf Hf O O O Hf O O Hf O Hf O O O Hf Hf O O O Hf Hf O O O O Hf O O O Lu Tl O Lu O O O O Lu Tl O Lu O Tl Tl", "tags": "1011100110110100010100100110001000010111100100001000111100111110010101012111221222212211122121112112112221111211222212122112211221112212211122211111111111111111", "positions_angstrom": [[8.134, 2.229, 10.267], [5.072, 6.774, 6.419], [4.699, 3.548, 10.062], [8.728, 3.67, 12.628], [8.82, 9.691, 11.111], [7.881, 7.636, 6.082], [1.552, 8.604, 6.424], [5.786, 5.844, 9.792], [4.353, 5.084, 9.652], [4.148, 9.952, 6.257], [7.308, 9.588, 10.669], [4.387, 8.075, 9.693], [2.979, 3.093, 6.326], [2.79, 3.091, 11.747], [3.766, 5.393, 8.149], [9.77, 1.144, 8.513], [4.413, 2.364, 6.558], [6.083, 0.872, 12.754], [8.202, 1.289, 8.917], [1.075, 5.06, 12.117], [1.189, 4.68, 7.908], [5.832, 3.13, 6.25], [0.192, 9.312, 12.692], [2.469, 7.542, 7.289], [9.342, 5.638, 5.36], [9.689, 8.089, 13.288], [4.091, 2.414, 11.057], [9.357, 4.074, 5.807], [6.7, 7.83, 8.273], [0.802, 9.751, 7.288], [0.99, 6.658, 9.92], [0.252, 5.694, 8.769], [4.373, 0.968, 5.709], [9.897, 6.681, 7.768], [2.63, 5.498, 5.826], [6.918, 8.015, 10.681], [3.447, 0.871, 8.711], [7.346, 10.432, 9.292], [0.662, 10.096, 10.069], [3.333, 5.524, 10.853], [9.757, 6.898, 12.09], [7.42, 2.819, 6.529], [1.883, 1.278, 8.527], [3.279, 5.088, 13.49], [0.444, 3.66, 5.719], [4.423, 2.023, 8.146], [1.805, 4.212, 6.451], [0.62, 0.262, 8.527], [6.178, 10.206, 11.643], [3.784, 10.035, 7.849], [9.432, 7.019, 6.228], [6.34, 7.835, 6.696], [5.155, 2.097, 12.231], [9.837, 5.007, 9.988], [5.82, 7.476, 9.581], [10.158, 7.53, 14.718], [8.34, 2.939, 5.121], [7.462, 1.465, 7.463], [8.32, 6.265, 17.685], [3.742, 0.996, 10.317], [2.656, 4.682, 12.095], [0.122, 5.921, 11.141], [7.201, 6.354, 16.479], [3.541, 6.37, 6.874], [8.438, 3.956, 7.205], [8.139, 8.526, 13.376], [2.795, 9.296, 5.551], [8.688, 2.281, 11.841], [5.598, 9.187, 6.131], [7.576, 1.548, 12.876], [0.24, 7.899, 5.685], [10.266, 10.272, 11.438], [7.876, 3.046, 21.86], [4.171, 4.366, 20.233], [1.234, 6.501, 19.712], [4.28, 8.526, 20.21], [7.875, 10.047, 21.861], [4.037, 1.292, 22.358], [1.162, 1.727, 19.739], [1.372, 6.541, 23.453], [7.919, 1.294, 23.818], [10.404, 6.543, 22.059], [10.403, 3.043, 22.061], [6.196, 3.606, 20.051], [2.666, 4.792, 23.829], [1.372, 3.041, 23.453], [6.512, 0.573, 19.215], [8.635, 10.174, 17.828], [7.946, 3.179, 19.167], [7.919, 4.794, 23.816], [6.626, 3.041, 23.447], [0.447, 7.018, 17.977], [9.289, 4.792, 22.345], [2.806, 3.042, 19.468], [4.362, 5.788, 15.058], [1.797, 10.321, 20.029], [0.226, 1.292, 23.874], [5.639, 6.08, 16.938], [1.233, 4.324, 19.515], [5.48, 1.291, 23.879], [6.788, 8.158, 19.306], [1.248, 8.448, 20.133], [1.372, 10.041, 23.454], [0.225, 4.793, 23.875], [2.626, 6.545, 21.872], [6.373, 5.541, 19.722], [10.024, 3.009, 19.523], [9.393, 5.005, 20.239], [4.825, 2.502, 16.624], [10.402, 10.042, 22.062], [7.431, 7.936, 16.098], [3.76, 1.182, 20.162], [5.15, 10.042, 22.066], [6.626, 6.541, 23.447], [2.666, 1.295, 23.83], [5.479, 8.291, 23.878], [8.132, 6.536, 19.651], [9.289, 1.292, 22.346], [5.144, 3.798, 15.062], [2.624, 3.046, 21.87], [7.877, 6.546, 21.86], [4.929, 7.054, 18.963], [9.174, 8.193, 20.235], [2.667, 8.294, 23.827], [4.038, 8.292, 22.356], [5.25, 7.187, 14.063], [4.689, 10.173, 18.693], [5.479, 4.792, 23.878], [7.918, 8.293, 23.815], [2.672, 10.11, 18.339], [8.018, 9.832, 19.714], [7.876, 1.661, 17.801], [0.225, 8.291, 23.875], [5.15, 3.042, 22.066], [2.79, 6.57, 15.854], [6.626, 10.041, 23.448], [9.29, 8.292, 22.345], [4.563, 8.452, 17.598], [5.62, 2.937, 18.343], [7.599, 5.331, 15.292], [5.15, 6.541, 22.064], [4.037, 4.791, 22.357], [2.624, 10.048, 21.871], [4.834, 0.595, 16.938], [7.111, 2.23, 16.102], [2.32, 8.133, 17.211], [3.102, 8.333, 11.576], [9.162, 1.135, 20.239], [7.239, 3.49, 14.431], [2.975, 6.562, 18.82], [10.053, 1.344, 11.85], [5.662, 0.263, 14.146], [3.086, 2.952, 17.505], [6.426, 8.809, 14.489], [7.158, 5.938, 12.285], [0.809, 9.397, 16.48], [9.608, 8.288, 16.749], [9.766, 2.362, 17.67], [0.681, 5.234, 15.252], [1.07, 1.185, 16.015]]}, "structure_after_r2SCAN": {"cell_angstrom": [10.5, 10.5, 29.0], "elements": "O O O O O O Si O Si Si Si O O O O O Si Si Si O O O O O O Si Si Si O O O Si O O O O Si O O O O Si O O O O Si Si O O Si Si O O Si O O O O O Si Si Si Si O O O Si O O O Si O O Hf O O Hf O Hf O O O Hf O Hf O O O O Hf O Hf Hf Hf Hf O O O O O O Hf O O O Hf O Hf O O O O Hf O O Hf Hf O O O Hf O O Hf O Hf O O O Hf Hf O O O Hf Hf O O O O Hf O O O Lu Tl O Lu O O O O Lu Tl O Lu O Tl Tl", "tags": "1011100110110100010100100110001000010111100100001000111100111110010101012111221222212211122121112112112221111211222212122112211221112212211122211111111111111111", "positions_angstrom": [[8.213, 2.374, 10.123], [5.072, 6.774, 6.419], [4.792, 3.536, 10.023], [9.357, 3.658, 12.317], [8.976, 9.509, 11.032], [7.881, 7.636, 6.082], [1.552, 8.604, 6.424], [5.848, 5.871, 9.727], [4.44, 5.078, 9.614], [4.148, 9.952, 6.257], [7.417, 9.561, 10.774], [4.447, 8.155, 9.775], [2.979, 3.093, 6.326], [2.923, 3.116, 11.757], [3.766, 5.393, 8.149], [9.77, 1.144, 8.513], [4.413, 2.364, 6.558], [6.361, 1.022, 12.783], [8.202, 1.289, 8.917], [1.39, 5.226, 12.206], [1.189, 4.68, 7.908], [5.832, 3.13, 6.25], [0.5, 9.294, 12.533], [2.469, 7.542, 7.289], [9.342, 5.638, 5.36], [10.054, 8.098, 13.26], [4.186, 2.398, 11.034], [9.357, 4.074, 5.807], [6.7, 7.83, 8.273], [0.802, 9.751, 7.288], [1.095, 6.634, 9.862], [0.252, 5.694, 8.769], [4.373, 0.968, 5.709], [9.897, 6.681, 7.768], [2.63, 5.498, 5.826], [6.948, 8.017, 10.713], [3.447, 0.871, 8.711], [7.349, 10.503, 9.451], [0.764, 9.953, 9.938], [3.479, 5.549, 10.823], [9.921, 6.92, 12.055], [7.42, 2.819, 6.529], [1.883, 1.278, 8.527], [3.901, 5.004, 13.379], [0.444, 3.66, 5.719], [4.423, 2.023, 8.146], [1.805, 4.212, 6.451], [0.62, 0.262, 8.527], [6.451, 10.163, 11.917], [3.784, 10.035, 7.849], [9.432, 7.019, 6.228], [6.34, 7.835, 6.696], [5.274, 2.028, 12.16], [9.958, 5.002, 10.061], [5.852, 7.508, 9.604], [10.902, 7.531, 14.491], [8.34, 2.939, 5.121], [7.462, 1.465, 7.463], [9.61, 5.924, 17.275], [3.778, 0.986, 10.309], [2.943, 4.719, 12.12], [0.346, 5.923, 11.166], [8.364, 6.164, 16.201], [3.541, 6.37, 6.874], [8.438, 3.956, 7.205], [8.599, 8.711, 13.596], [2.795, 9.296, 5.551], [8.972, 2.316, 11.58], [5.598, 9.187, 6.131], [7.818, 1.75, 12.659], [0.24, 7.899, 5.685], [10.411, 10.15, 11.302], [9.409, 2.671, 21.471], [5.655, 3.975, 19.816], [2.532, 6.023, 19.42], [5.735, 8.143, 19.854], [9.409, 9.672, 21.472], [5.571, 0.917, 21.968], [2.669, 1.344, 19.32], [2.905, 6.166, 23.063], [9.453, 0.919, 23.428], [11.937, 6.168, 21.669], [11.936, 2.668, 21.671], [7.638, 3.141, 19.596], [4.2, 4.417, 23.439], [2.906, 2.666, 23.064], [8.022, 0.299, 19.105], [9.961, 9.87, 17.445], [9.417, 2.804, 18.795], [9.452, 4.419, 23.426], [8.16, 2.666, 23.058], [1.693, 6.509, 17.719], [10.823, 4.418, 21.956], [4.309, 2.636, 19.026], [5.283, 5.494, 14.846], [3.379, 9.983, 19.611], [1.759, 0.917, 23.484], [6.89, 5.68, 16.752], [2.726, 3.896, 19.024], [7.013, 0.916, 23.489], [8.242, 7.845, 19.01], [2.809, 8.124, 19.455], [2.906, 9.666, 23.064], [1.759, 4.418, 23.485], [4.159, 6.17, 21.482], [7.871, 5.111, 19.382], [11.496, 2.59, 19.06], [10.952, 4.694, 19.824], [6.245, 1.87, 16.087], [11.935, 9.666, 21.672], [8.498, 7.776, 16.088], [5.317, 0.805, 19.805], [6.684, 9.667, 21.676], [8.159, 6.166, 23.057], [4.2, 0.92, 23.44], [7.012, 7.916, 23.489], [9.569, 6.179, 19.261], [10.823, 0.917, 21.956], [6.298, 3.576, 14.837], [4.158, 2.671, 21.481], [9.41, 6.171, 21.471], [6.278, 6.523, 18.637], [10.691, 7.822, 19.854], [4.2, 7.919, 23.438], [5.572, 7.916, 21.966], [6.08, 7.148, 14.24], [6.307, 9.699, 18.475], [7.013, 4.417, 23.489], [9.452, 7.918, 23.426], [4.331, 9.893, 17.928], [9.531, 9.494, 19.37], [9.155, 1.314, 17.413], [1.758, 7.916, 23.486], [6.684, 2.667, 21.676], [3.836, 6.062, 15.911], [8.16, 9.666, 23.058], [10.823, 7.917, 21.956], [5.958, 8.019, 17.282], [7.084, 2.484, 17.867], [8.705, 5.373, 14.855], [6.684, 6.166, 21.674], [5.571, 4.416, 21.968], [4.158, 9.673, 21.482], [6.924, -0.012, 16.683], [8.507, 1.992, 15.683], [3.646, 7.808, 17.19], [3.447, 8.426, 11.833], [10.719, 0.748, 19.863], [8.379, 3.474, 14.22], [4.356, 6.105, 18.613], [10.194, 1.237, 11.576], [6.062, 0.641, 14.304], [4.568, 2.287, 17.084], [7.032, 8.938, 15.044], [7.448, 5.925, 12.138], [2.127, 8.988, 16.375], [10.808, 8.008, 16.537], [11.14, 1.945, 17.248], [1.669, 4.881, 15.487], [2.41, 0.699, 15.648]]}, "run_times": ["melt and quench of 2 cells with the learned potential PET-MAD, 64 runs (160 atoms): 1,968 to 5,215 s each on 4 vCPUs (AMD EPYC, Intel Xeon).", "r²SCAN relaxation, 125 runs (160 atoms): 128 to 1,288 s each on 16 vCPUs (AMD EPYC, Intel Xeon).", "HSE06 single point, 4 runs (160 atoms): 514 to 918 s each on 16 vCPUs (AMD EPYC, Intel Xeon)."]}